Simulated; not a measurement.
{"formula": "Ca8As3PI4", "space_group": "R-3m", "property": "orbital make-up of the electronic states", "method": {"name": "r²SCAN+rVV10, with Löwdin's projections of the states", "program": "our DFT code", "known_error": "In our tests on 61 crystals, our DFT code and VASP agreed within 0.05 eV on a centre and 1 point on a share nine times in ten, but another choice of orbitals often changes a share by 10 to 60% of itself, and typically moves a centre by 0.1 eV, or by 0.3 for an early metal's d and 0.7 for a metal's p."}, "notes": ["Our DFT code projects the states on free atoms' orbitals, made orthogonal by Löwdin's method, and our own script averages over energy, so counts and shares are approximate.", "A shell's centre is the mean energy of the middle 80% of its filled states, over all its element's atoms, and its marks are the means around their 10% and 90% points. Its count includes its share of the bonds, so a formally empty shell has one too.", "Energies are from the valence-band top, and states are counted down to −17 eV. A shell may have gaps between its marks, so its centre is a mean and needn't be a level. Weight in a distant band can pull a mark far out, and the centre too.", "The shares of the highest filled and the lowest empty state are means over any states that are degenerate with them. Those within 0.3 eV can differ, since a flatter band nearby can outweigh that state.", "The rest of the states lies in shells that aren't named, such as most elements' outer s, or in no orbital, as between the atoms. Most metals' empty p shells aren't projected on, so their neighbours' counts and shares take in part of that weight.", "The empty d shell of Ca is projected on for the shares, and not for the counts.", "The d shell of Ca is wide enough to take in part of the neighbours' states, so its weight in the filled states can be too high.", "These states are calculated without spin–orbit coupling, which would split I 5p.", "The remaining notes are on the crystal's structure and ground state.", "The gap in r²SCAN+rVV10 is typically 20 to 30% too narrow, by our tests."], "values": {"filled_shells": {"As 4s": {"electrons_per_atom": 1.8, "centre_eV": -8.99, "lower_mark_eV": -9.2, "upper_mark_eV": -8.6}, "As 4p": {"electrons_per_atom": 5.0, "centre_eV": -0.79, "lower_mark_eV": -1.7, "upper_mark_eV": -0.2}, "P 3p": {"electrons_per_atom": 5.0, "centre_eV": -0.91, "lower_mark_eV": -1.7, "upper_mark_eV": -0.4}, "I 5p": {"electrons_per_atom": 5.7, "centre_eV": -3.72, "lower_mark_eV": -4.5, "upper_mark_eV": -2.8}}, "shares_within_0.3_eV_of_the_valence_band_top_percent": {"As 4p": 63, "Ca 3d": 27, "P 3p": 7, "I 5p": 1, "the rest": 1}, "shares_within_0.3_eV_of_the_conduction_band_bottom_percent": {"Ca 3d": 88, "As 4p": 1, "I 5p": 1, "the rest": 10}, "shares_of_the_highest_filled_state_percent": {"As 4p": 61, "Ca 3d": 25, "P 3p": 8, "I 5p": 5, "the rest": 1}, "shares_of_the_lowest_empty_state_percent": {"Ca 3d": 90, "the rest": 10}}, "structure": {"cell": {"a": 8.681, "c": 22.151}, "sites": [["Ca", "6c", 0, 0, 0.2317], ["Ca", "18h", 0.1648, 0.8352, 0.5645], ["As", "9d", 0.5, 0, 0.5], ["P", "3b", 0, 0, 0.5], ["I", "3a", 0, 0, 0], ["I", "9e", 0.5, 0, 0]], "relaxed_in": "r²SCAN+rVV10", "starting_structure": "a calculated one from the Alexandria database"}, "ground_state": {"method": "r²SCAN+rVV10", "program": "our DFT code", "energy_above_hull_meV_per_atom": 1, "magnetic_order": "none"}, "run_times": {"this_property": ["Our DFT code, r²SCAN+rVV10 single point with density of states, 2 runs (16 atoms, 4×4×4 k-mesh, 8×8×8 k-mesh for the density of states): 36 to 61 s each on 16 vCPUs (Intel Xeon).", "Of these, the runs added for the analysis of the shells (methods run: r²SCAN+rVV10) used 9.6 vCPU-minutes.", "Of these, the runs added for the analysis of the band edges (methods run: r²SCAN+rVV10) used 16 vCPU-minutes.", "A calculation may also rest on runs that weren't added for it."]}}